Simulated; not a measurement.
{"material": "amorphous SiO₂/largely crystalline HfO₂ with an oxide layer of 50% Nb and 50% Tm, at 10.9×10¹⁴ cations/cm²", "family": "thinner and thicker dipole layers between amorphous silica and largely crystalline hafnia", "design": {"dopant": "Nb", "codopant": "Tm", "share": 50, "cations": 12}, "added_cations_1e14_per_cm2": {"Nb": 5.44, "Tm": 5.44}, "method": "Learned potentials made this structure. NEP89 quenched the two films, and PET-MAD relaxed them, and then, with every mass set to 25 u, melted the middle of the stack at 5000 K, held it at 3200 K for 4.5 ps, cooled it to 1400 K in 9 ps and then to 100 K, and relaxed it. r²SCAN in our DFT code at 500 eV (PAW, Γ point, dipole correction) then relaxed it for up to 12 steps, towards 0.12 eV/Å. Atoms tagged 0 stayed where the potentials put them, and those tagged 2 moved as one body. The undoped stacks' and crystalline oxides' values were calculated beforehand in our DFT code, with the same PAW files. A threshold shift is the vacuum step of a blank, which is the same stack with a layer of HfO₂, less this stack's. The learned potential is poor for open 4f shells, so it melted Lu in place of Tm, and only the DFT relaxation tells the two apart. There Tm is trivalent, with its 4f electrons held in the core, so their levels are left out of the gap. The blank's layer has as many cations as this one. What HSE06 adds to the blank is taken from a blank with eight. No cell was tested for whether bonds still join the silica to the hafnia.", "check_against_measurements": "At this dose the method failed its check. With La, Al and Y, mean shifts from the blank were 0.37 V off, where predicting no shift gives 0.29, though the three came out in the measured order. From the stack with no layer, which wasn't the check's zero, they were 0.20 V off. The measured values were interpolated or scaled from other doses, and the other elements and quantities are unchecked at this one. No measured shift was compared for Nb. No measured shift was compared for Tm.", "limits": "There is no silicon channel, gate metal or fixed charge, and the layer was put at the interface by hand. The potentials have no explicit long-range electrostatics. PET-MAD's energies favour large dipoles more than r²SCAN's do, so it probably exaggerates differences between layers. The slab's free faces can set its gap. The melt's height is fixed by an assumed volume for each oxide, which the added thickness mostly repeats.", "note": "This is one small glass. Its step scatters from glass to glass by 0.6 to 1.2 V, depending on the layer, so only the mean of many is a prediction. A state's shares are as our DFT code divides it among the atoms, and another division would give other shares.", "caution": "Some of these results are doubtful; see the notes after them.", "zero_of_the_shifts": "The blank only adds HfO₂ to HfO₂, which should shift nothing, yet its vacuum step lies 0.41 ± 0.05 V from that of the stack with no layer, for an unknown cause. So the zero of these shifts is unsure by about that much, and those from the blank were mostly more negative than the measured ones. This layer's mean shift is negative from the blank and positive from the stack with no layer, so the calculation doesn't show which way it moves a threshold.", "threshold_shift_of_all_cells_V": {"mean": -0.107, "standard_error": 0.078, "cells": 128, "mean_from_the_stack_with_no_layer": 0.303}, "r2SCAN": {"vacuum_step_hafnia_less_silica_eV": -0.428, "slab_gap_eV": 3.18, "highest_filled_state_shares": {"O": 0.96, "Si": 0.0, "Hf": 0.04, "Nb": 0.0, "Tm": 0.0}, "lowest_empty_state_shares": {"O": 0.33, "Si": 0.0, "Hf": 0.01, "Nb": 0.64, "Tm": 0.02}, "threshold_shift_V": -1.431, "largest_force_left_eV_per_angstrom": 0.074, "dopants": {"Nb": {"effective_coordination_number": 4.5, "oxygen_bond_angstrom": 1.914, "share_of_its_oxygens_on_Si": 0.12, "share_of_its_oxygens_on_Hf": 0.42}, "Tm": {"effective_coordination_number": 5.64, "oxygen_bond_angstrom": 2.219, "share_of_its_oxygens_on_Si": 0.07, "share_of_its_oxygens_on_Hf": 0.64}}, "Si_O_Si_bridges": 46, "oxygens_on_one_Si": 4, "O_O_bonds": 0}, "structure_from_the_learned_potentials": {"cell_angstrom": [10.5, 10.5, 31.0], "elements": "O Si O O O O Si O O O Si O O Si O O Si Si Si O O Si O O O Si Si O Si O O O Si O O Si Si O O Si O Si O Si O O O O Si Si O O Si O O Si O O Si O O O O O O O Si O O O Si O O O Hf O O O O O Hf O O Hf O O Hf O O O Hf O O O Hf O O O Hf O Hf O O O O O O O O O O O Hf O O Hf Hf Hf O O Hf O O Hf Hf Hf Hf Hf Hf Hf O O O Hf Hf Hf O O O O O O Hf O Nb O O O Nb O O O Tm O Tm Tm O Tm O O Nb Tm Tm Nb O O Nb O O Nb O O O O O O O O O O", "tags": "010010001011001101110100101100110100100110001000000100100001011101101111112212221112112212212112212111222112122222112122222121222111111121111212111111111111111111111111111111111111", "positions_angstrom": [[7.891, 5.193, 6.41], [9.265, 1.801, 10.434], [6.822, 0.282, 8.139], [1.609, 0.13, 8.09], [1.776, 1.588, 10.401], [0.536, 1.276, 5.968], [8.693, 3.921, 7.074], [8.406, 7.182, 8.111], [6.133, 0.066, 12.527], [0.491, 7.145, 8.003], [8.911, 4.662, 10.185], [7.748, 1.885, 9.935], [2.058, 3.404, 5.46], [9.74, 7.282, 9.05], [9.77, 6.039, 10.131], [5.651, 6.797, 11.673], [4.563, 2.6, 8.348], [4.143, 7.405, 11.602], [2.141, 5.102, 11.513], [7.439, 4.991, 10.777], [5.439, 8.671, 7.843], [8.595, 9.412, 10.917], [3.94, 5.146, 5.321], [1.858, 6.798, 5.73], [3.664, 7.513, 10.054], [4.308, 0.776, 6.02], [5.887, 5.281, 11.059], [2.328, 5.304, 9.906], [6.03, 9.64, 8.993], [7.02, 7.79, 5.937], [7.238, 9.173, 10.019], [3.79, 1.069, 11.99], [7.302, 1.797, 8.406], [9.711, 8.586, 10.037], [4.41, 7.724, 5.575], [0.564, 7.515, 6.407], [7.291, 9.87, 13.491], [9.622, 7.086, 5.779], [4.414, 2.258, 5.271], [3.109, 2.202, 11.07], [9.256, 0.402, 11.251], [1.221, 1.483, 8.892], [6.127, 2.892, 8.446], [3.434, 6.524, 6.057], [3.166, 6.203, 12.248], [3.928, 3.719, 7.394], [5.436, 10.142, 5.662], [4.317, 1.161, 7.611], [8.194, 6.815, 6.53], [3.628, 3.622, 5.805], [8.135, 2.38, 7.122], [8.026, 8.2, 18.182], [0.884, 2.815, 6.389], [3.536, 6.479, 7.667], [10.122, 1.492, 9.101], [1.424, 10.497, 6.468], [8.848, 4.271, 8.634], [2.868, 0.084, 5.732], [5.616, 8.594, 6.226], [10.179, 2.747, 13.65], [0.703, 9.109, 6.149], [6.559, 8.957, 14.591], [2.757, 3.577, 11.912], [4.927, 10.181, 10.076], [10.112, 3.799, 6.3], [4.012, 2.627, 9.836], [3.622, 6.105, 9.222], [1.507, 2.741, 7.905], [4.976, 5.296, 9.676], [8.227, 8.99, 12.454], [4.776, 10.294, 11.706], [5.297, 4.25, 12.162], [8.108, 1.412, 16.761], [6.434, 5.599, 22.168], [10.123, 0.695, 24.2], [8.376, 10.079, 23.913], [10.049, 0.163, 22.103], [6.624, 9.757, 25.724], [8.374, 7.356, 23.721], [8.371, 2.106, 23.713], [8.183, 5.253, 21.364], [3.077, 8.804, 22.138], [10.18, 9.387, 18.111], [4.873, 8.61, 25.302], [8.339, 7.118, 20.504], [8.51, 3.987, 17.847], [1.372, 8.611, 25.305], [1.372, 4.833, 23.915], [4.987, 9.902, 20.445], [4.872, 10.08, 23.91], [8.372, 3.357, 25.299], [9.615, 1.285, 19.209], [8.373, 4.831, 23.913], [0.05, 8.236, 20.949], [8.618, 8.687, 21.829], [3.124, 2.064, 25.669], [3.127, 7.316, 25.678], [6.917, 6.174, 16.585], [6.623, 5.944, 24.204], [3.213, 1.093, 21.985], [7.008, 3.314, 18.996], [6.823, 5.197, 19.696], [4.87, 4.832, 23.914], [6.62, 7.316, 25.672], [6.622, 2.065, 25.667], [3.081, 5.781, 22.042], [8.354, 3.374, 20.73], [4.869, 7.357, 23.718], [0.331, 5.572, 19.731], [4.87, 2.106, 23.713], [10.119, 2.063, 25.672], [1.372, 10.081, 23.912], [3.122, 0.695, 24.198], [1.369, 7.359, 23.723], [10.018, 5.701, 22.174], [8.629, 1.364, 20.991], [8.374, 8.609, 25.304], [0.82, 0.489, 18.0], [3.121, 9.757, 25.725], [1.369, 2.108, 23.715], [4.871, 3.357, 25.299], [10.124, 9.756, 25.728], [10.12, 7.314, 25.681], [1.237, 4.966, 21.402], [10.122, 5.947, 24.207], [2.057, 2.008, 20.562], [1.371, 3.359, 25.301], [6.624, 0.694, 24.197], [3.121, 5.947, 24.206], [4.682, 5.18, 20.906], [6.819, 0.965, 22.12], [3.931, 1.526, 19.388], [8.187, 9.882, 20.41], [9.931, 7.524, 18.862], [5.148, 1.416, 21.177], [1.298, 9.517, 21.681], [6.622, 4.505, 25.727], [5.431, 3.329, 20.638], [6.915, 1.406, 19.616], [4.756, 8.116, 17.898], [6.675, 8.762, 22.384], [10.122, 4.504, 25.729], [4.307, 10.165, 18.392], [3.121, 4.505, 25.729], [9.234, 1.896, 15.286], [2.632, 10.384, 17.455], [2.256, 4.451, 14.418], [0.75, 5.156, 12.299], [4.164, 4.346, 13.777], [3.317, 7.197, 16.001], [4.102, 8.883, 12.251], [9.728, 6.134, 17.331], [6.154, 1.932, 15.964], [1.545, 0.084, 20.043], [3.58, 3.502, 18.299], [6.452, 7.034, 18.775], [5.015, 5.731, 14.524], [5.448, 7.526, 15.62], [10.313, 3.696, 15.979], [4.302, 5.564, 18.856], [8.447, 5.116, 16.188], [0.224, 4.169, 18.107], [8.069, 10.346, 18.291], [4.928, 8.535, 21.845], [7.785, 3.453, 15.319], [2.903, 3.918, 20.37], [2.99, 6.698, 17.712], [1.552, 2.44, 18.527], [5.104, 7.221, 20.594], [0.363, 4.39, 14.11], [0.114, 1.015, 16.119], [1.611, 7.589, 18.478], [9.562, 3.34, 10.95], [5.732, 0.222, 17.224], [8.097, 0.652, 14.199], [5.592, 3.19, 17.553], [2.208, 4.957, 17.441], [0.596, 3.099, 21.297], [4.688, 2.875, 14.68], [9.444, 5.618, 14.57]]}, "structure_after_r2SCAN": {"cell_angstrom": [10.5, 10.5, 31.0], "elements": "O Si O O O O Si O O O Si O O Si O O Si Si Si O O Si O O O Si Si O Si O O O Si O O Si Si O O Si O Si O Si O O O O Si Si O O Si O O Si O O Si O O O O O O O Si O O O Si O O O Hf O O O O O Hf O O Hf O O Hf O O O Hf O O O Hf O O O Hf O Hf O O O O O O O O O O O Hf O O Hf Hf Hf O O Hf O O Hf Hf Hf Hf Hf Hf Hf O O O Hf Hf Hf O O O O O O Hf O Nb O O O Nb O O O Tm O Tm Tm O Tm O O Nb Tm Tm Nb O O Nb O O Nb O O O O O O O O O O", "tags": "010010001011001101110100101100110100100110001000000100100001011101101111112212221112112212212112212111222112122222112122222121222111111121111212111111111111111111111111111111111111", "positions_angstrom": [[7.891, 5.193, 6.41], [9.269, 1.802, 10.428], [6.822, 0.282, 8.139], [1.609, 0.13, 8.09], [1.784, 1.571, 10.398], [0.536, 1.276, 5.968], [8.693, 3.921, 7.074], [8.406, 7.182, 8.111], [6.186, 0.01, 12.5], [0.491, 7.145, 8.003], [8.962, 4.664, 10.18], [7.752, 1.897, 9.931], [2.058, 3.404, 5.46], [9.74, 7.282, 9.05], [9.819, 6.041, 10.117], [5.706, 6.749, 11.676], [4.563, 2.6, 8.348], [4.202, 7.361, 11.606], [2.259, 5.048, 11.504], [7.507, 5.01, 10.772], [5.439, 8.671, 7.843], [8.618, 9.406, 10.877], [3.94, 5.146, 5.321], [1.858, 6.798, 5.73], [3.732, 7.487, 10.056], [4.308, 0.776, 6.02], [5.948, 5.251, 11.024], [2.428, 5.255, 9.897], [6.03, 9.64, 8.993], [7.02, 7.79, 5.937], [7.252, 9.164, 9.995], [3.816, 1.013, 11.991], [7.302, 1.797, 8.406], [9.738, 8.606, 9.991], [4.41, 7.724, 5.575], [0.564, 7.515, 6.407], [7.357, 9.78, 13.437], [9.622, 7.086, 5.779], [4.414, 2.258, 5.271], [3.139, 2.138, 11.063], [9.257, 0.397, 11.23], [1.221, 1.483, 8.892], [6.127, 2.892, 8.446], [3.434, 6.524, 6.057], [3.25, 6.155, 12.244], [3.928, 3.719, 7.394], [5.436, 10.142, 5.662], [4.317, 1.161, 7.611], [8.194, 6.815, 6.53], [3.628, 3.622, 5.805], [8.135, 2.38, 7.122], [8.406, 7.937, 18.012], [0.884, 2.815, 6.389], [3.536, 6.479, 7.667], [10.122, 1.491, 9.09], [1.424, 10.497, 6.468], [8.848, 4.271, 8.634], [2.868, 0.084, 5.732], [5.616, 8.594, 6.226], [10.422, 2.519, 13.512], [0.703, 9.109, 6.149], [6.638, 8.81, 14.477], [2.851, 3.514, 11.9], [4.934, 10.157, 10.08], [10.112, 3.799, 6.3], [4.029, 2.58, 9.83], [3.689, 6.09, 9.213], [1.507, 2.741, 7.905], [5.067, 5.3, 9.621], [8.294, 8.923, 12.392], [4.808, 10.243, 11.714], [5.384, 4.143, 12.051], [8.491, 1.277, 16.697], [6.872, 5.284, 21.987], [10.562, 0.392, 24.016], [8.815, 9.776, 23.729], [10.501, -0.104, 21.925], [7.063, 9.454, 25.541], [8.813, 7.052, 23.537], [8.81, 1.802, 23.53], [8.614, 4.952, 21.171], [3.499, 8.493, 21.951], [10.575, 9.107, 17.936], [5.311, 8.306, 25.118], [8.751, 6.829, 20.314], [8.869, 3.758, 17.733], [1.811, 8.308, 25.122], [1.811, 4.529, 23.732], [5.414, 9.577, 20.255], [5.311, 9.777, 23.727], [8.811, 3.053, 25.116], [10.062, 1.03, 19.026], [8.812, 4.527, 23.73], [0.477, 7.939, 20.815], [9.044, 8.391, 21.657], [3.563, 1.761, 25.485], [3.566, 7.012, 25.494], [7.234, 5.941, 16.463], [7.062, 5.641, 24.021], [3.643, 0.777, 21.797], [7.376, 2.994, 18.832], [7.205, 4.89, 19.534], [5.309, 4.528, 23.73], [7.058, 7.013, 25.489], [7.061, 1.761, 25.484], [3.512, 5.471, 21.864], [8.769, 3.078, 20.542], [5.308, 7.053, 23.534], [0.718, 5.268, 19.587], [5.309, 1.802, 23.53], [10.558, 1.76, 25.488], [1.811, 9.778, 23.729], [3.561, 0.392, 24.015], [1.808, 7.055, 23.539], [10.442, 5.386, 22.001], [9.086, 1.08, 20.815], [8.813, 8.305, 25.12], [1.244, 0.175, 17.817], [3.56, 9.454, 25.542], [1.808, 1.805, 23.532], [5.31, 3.053, 25.116], [10.563, 9.452, 25.545], [10.559, 7.01, 25.498], [1.659, 4.657, 21.238], [10.561, 5.643, 24.024], [2.495, 1.699, 20.368], [1.81, 3.055, 25.118], [7.063, 0.39, 24.014], [3.56, 5.643, 24.022], [5.108, 4.857, 20.732], [7.261, 0.662, 21.941], [4.357, 1.224, 19.206], [8.67, 9.593, 20.228], [10.317, 7.249, 18.706], [5.592, 1.09, 20.991], [1.73, 9.231, 21.508], [7.061, 4.201, 25.543], [5.853, 3.005, 20.452], [7.341, 1.085, 19.456], [5.122, 7.817, 17.742], [7.104, 8.459, 22.186], [10.561, 4.2, 25.546], [4.725, 9.88, 18.214], [3.559, 4.201, 25.545], [9.591, 1.688, 15.21], [3.062, 10.098, 17.25], [2.479, 4.267, 14.359], [0.854, 5.062, 12.246], [4.36, 4.113, 13.73], [3.57, 6.95, 15.896], [4.143, 8.837, 12.255], [10.107, 5.86, 17.206], [6.53, 1.636, 15.732], [1.972, -0.231, 19.844], [3.985, 3.213, 18.107], [6.849, 6.746, 18.634], [5.248, 5.457, 14.487], [5.691, 7.293, 15.544], [10.626, 3.396, 15.86], [4.698, 5.266, 18.68], [8.754, 4.878, 16.116], [0.582, 3.831, 18.014], [8.461, 10.072, 18.117], [5.344, 8.222, 21.68], [8.102, 3.259, 15.202], [3.328, 3.606, 20.2], [3.333, 6.401, 17.604], [1.986, 2.124, 18.331], [5.506, 6.899, 20.439], [0.606, 4.167, 14.007], [0.461, 0.718, 15.937], [2.002, 7.318, 18.412], [9.592, 3.333, 10.935], [6.174, -0.081, 17.068], [8.136, 0.532, 14.19], [5.987, 2.874, 17.382], [2.544, 4.672, 17.329], [1.013, 2.789, 21.083], [4.915, 2.631, 14.595], [9.75, 5.397, 14.504]]}, "notes_on_the_results": {"known_limit": "Where our DFT code holds a lanthanide's 4f shell in the core, it uses pslibrary's PAW files with an added f projector. That projector was set by agreement with VASP, so a repeat in VASP isn't wholly independent. "}, "run_times": ["melt and quench of 2 cells with the learned potential PET-MAD, 64 runs (180 atoms): 2,581 to 5,042 s each on 4 vCPUs (AMD EPYC, Intel Xeon).", "r²SCAN relaxation in our DFT code, 128 runs (180 atoms): 157 to 736 s each on 16 vCPUs (AMD EPYC, Intel Xeon).", "HSE06 single point in our DFT code, 4 runs (180 atoms): 952 to 1,019 s each on 16 vCPUs (AMD EPYC)."]}